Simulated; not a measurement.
{"formula": "CoNi3Pt", "space_group": "P2_1/m", "property": "plasma frequency and Fermi velocity", "method": {"name": "r²SCAN", "program": "The DFT code and BoltzTraP2 26.3.1", "known_error": "In our tests on 28 metals, its plasma frequencies missed the measured ones by 13% in the median and were mostly too high, most of all in the magnets Fe and FeSn, at 1.7 and 2.6 times the measured."}, "notes": ["BoltzTraP2 interpolated the bands from 9781 irreducible k-points. The sums over the Fermi surface are at 300 K, without spin–orbit coupling. The plasma frequency is Drude's, unscreened. All electrons are taken to have one mean free path λ, which isn't calculated. Correlations that make electrons heavier are left out.", "These are the figures of the magnetic order that is given, and can change much with that order.", "The remaining notes are on the crystal's structure and ground state.", "r²SCAN puts the magnetic metals Cr, Fe and Co too low in energy beside many of their compounds, so one that has been made can seem unstable, most of all where that element is among its competing phases.", "r²SCAN can give a metal moments that are too large, or that the real one lacks, and can choose the wrong order."], "values": {"plasma_frequency_eV": 5.15, "rms_fermi_velocity_1e5_m_per_s": 3.14, "resistivity_times_mean_free_path_1e-16_ohm_m2": 8.57, "lowest_plasma_frequency_eV": 4.96, "highest_plasma_frequency_eV": 5.3, "resistivity_times_mean_free_path_along_best_axis_1e-16_ohm_m2": 7.33, "resistivity_times_mean_free_path_along_worst_axis_1e-16_ohm_m2": 10.3, "spin_polarisation_of_current_percent": 60}, "structure": {"cell": {"a": 4.431, "b": 4.157, "c": 6.676, "beta": 107.97}, "sites": [["Co", "2e", 0.1644, 0.25, 0.0146], ["Ni", "2e", 0.3749, 0.25, 0.3995], ["Ni", "2e", 0.5598, 0.25, 0.8159], ["Ni", "2e", 0.7519, 0.25, 0.1943], ["Pt", "2e", 0.9629, 0.25, 0.6153]], "relaxed_in": "r²SCAN", "starting_structure": "a calculated one from the Alexandria database"}, "ground_state": {"method": "r²SCAN", "program": "dft", "energy_above_hull_meV_per_atom": 68, "magnetic_order": "ferromagnetic"}, "notes_on_the_results": {"notes": ["The plasma frequency is 5.30 eV at 3° from [10−1], 5.19 along b and 4.96 at 21° from [101], with a root mean square of 5.15.", "The resistivity times λ is 7.33 × 10⁻¹⁶ Ω m² along b, 8.63 at 2° from [10−1] and 10.3 at 22° from [101], with a harmonic mean of 8.57.", "The mean plasma frequency is 4.61 eV for the majority spin and 2.30 eV for the minority spin, which add in squares. In these sums the two spins have 0.14 and 1.06 states per eV and atom, with root-mean-square velocities of 8.11 and 1.49 × 10⁵ m/s. With one relaxation time, the current's spin polarisation is 60%, in favour of the majority spin."]}, "run_times": {"this_property": ["r²SCAN single point with band energies, 47 runs (10 atoms, 756 k-points, spin-polarised): from 27 s (bands at 247 k-points) to 2.4 min (bands at 376 k-points) on 16 vCPUs, summing to 39 min.", "BoltzTraP2, band interpolation and Boltzmann transport, 3 runs (10 atoms, 20 bands): from 42 s (495 irreducible k-points) to 44 s (185 irreducible k-points) on 4 vCPUs (Intel Xeon), summing to 2.1 min.", "BoltzTraP2, band interpolation and Boltzmann transport, 2 runs (10 atoms, 20 bands): 66 s (3,609 irreducible k-points) and 5.6 min (9,781 irreducible k-points) on 32 vCPUs.", "Together these used 14 vCPU-hours."]}}